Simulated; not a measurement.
{"formula": "CaPbTeO6", "space_group": "P312", "property": "refractive index and optical absorption", "method": {"name": "r²SCAN by independent particles, moved to HSE06's gap, without excitons, local fields, phonons or spin–orbit coupling", "program": "dft", "known_error": "In our tests on 54 crystals with direct gaps over 1.2 eV, it missed the refractive index measured below the gap by 3% on average, while Abbe numbers were about a quarter too high, and absorption near the edge was often only half the measured."}, "notes": ["If p, d or f levels of Pb and Te form a band edge, spin–orbit coupling mixes them, which can brighten a weak or forbidden transition, though not one that parity forbids.", "The onsets share the error of HSE06's gap. In our tests on 150 semiconductors to which it gave 1 to 4 eV, HSE06 missed the measured gap by 0.3 eV on average, and was up to about 1 eV too narrow in ionic ones.", "The remaining notes are on the crystal's structure and ground state.", "The gap in r²SCAN is typically 20 to 30% too narrow, by our tests."], "values": {"refractive_index_at_long_wavelengths": 1.92, "electronic_permittivity": 3.71, "refractive_index_at_589_nm": 1.97, "refractive_index_at_589_nm_by_polarisation": {"across c": 2.01, "along c": 1.9}, "birefringence_at_long_wavelengths": 0.102, "birefringence_at_589_nm": 0.108, "abbe_number": 26, "onset_of_direct_absorption_at_1_per_μm_eV": 3.77, "onset_above_band_gap_eV": 0.4, "onset_of_direct_absorption_at_10_per_μm_eV": 4.51, "direct_absorption_at_589_nm_per_μm": 0, "efficiency_of_an_ideal_solar_cell_0.5_μm_thick_by_direct_absorption_percent": 0.5}, "structure": {"cell": {"a": 5.417, "c": 4.971}, "sites": [["Ca", "1a", 0, 0, 0], ["Pb", "1d", "1/3", "2/3", 0.5], ["Te", "1f", "2/3", "1/3", 0.5], ["O", "6l", 0.3786, 0.0322, 0.7214]], "relaxed_in": "r²SCAN", "starting_structure": "a calculated one, made by putting other elements into a structure from the Materials Project or the Crystallography Open Database and relaxing it with the learned potential PET-OMat"}, "ground_state": {"method": "r²SCAN", "program": "dft", "energy_above_hull_meV_per_atom": 7, "magnetic_order": "none"}, "notes_on_the_results": {"notes": ["Every transition is moved up by 1.02 eV, which makes the least direct gap 3.54 eV, as in HSE06. The band gap in HSE06 is 3.37 eV, and without phonons nothing is absorbed between the two.", "The transition across r²SCAN's least direct gap, at Γ, is weak: its Kane energy 2|p|²/m is 0.23 eV, as a mean over polarisations (0.34 across c and 0.00 along c). That is summed over the 2 transitions within about 0.03 eV of the lowest. The first transition at that point whose mean Kane energy is 1 eV or more lies 0.64 eV higher.", "The polarisations' onsets lie close together: their spread, from where one reaches 1 per μm to where all do, is 0.03 eV.", "Up to 11 eV, the mean ε₂, smoothed by 0.1 eV, has peaks of 3.0 at 6.0 eV and 3.5 at 7.8 eV.", "The remaining notes are on the crystal's structure and ground state.", "The crystal lies 7 meV per atom above another structure of this formula, one from Alexandria in space group P-31c."]}, "run_times": {"this_property": ["HSE06 single point with band energies (9 atoms, 81 k-points, bands at 4 k-points): 29 s on 16 vCPUs (Intel Xeon).", "r²SCAN single point with independent-particle optics (9 atoms, 150 k-points, 71 bands, k·p interpolation between the k-points): 36 s on 4 vCPUs (Intel Xeon).", "r²SCAN single point with independent-particle optics (9 atoms, 150 k-points, 1 k-point for the optics, 20 empty bands): 15 s on 4 vCPUs (Intel Xeon).", "Together these used 11 vCPU-minutes."]}}